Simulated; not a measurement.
{"formula": "C6H5AgN2S", "space_group": "P2_12_12_1", "property": "electric field gradients and quadrupole couplings", "method": {"name": "r²SCAN+rVV10", "program": "dft", "known_error": "In our tests on 74 crystals, 83 quadrupole couplings of various elements lay typically 10% from the measured ones, and within 25% four times in five, though small ones can be far off."}, "notes": ["The gradients are for atoms at rest. Vzz is the tensor's principal value of largest size. A coupling is the size of eQVzz/h, for the isotope's tabulated quadrupole moment Q (Stone, IAEA, INDC(NDS)-0833, 2021). A site's number counts its element's sites in the structure's order.", "Our tests had no ²H, and no ¹⁴N in a molecule. Where water or a CH₃, NH₃ or NH₄ group turns, a measured coupling is an average, and can be far smaller.", "The remaining notes are on the crystal's structure and ground state.", "r²SCAN+rVV10 puts Cu's and Ag's filled d levels too high, so such a compound's gap is typically 0.6 to 1.1 eV too narrow, and can close."], "values": {"sites": {"Ag": {"Vzz_1e21_V_per_m2": 7.1, "asymmetry": 0.22}, "C1": {"Vzz_1e21_V_per_m2": 3.05, "asymmetry": 0.1}, "C2": {"Vzz_1e21_V_per_m2": 3.03, "asymmetry": 0.77}, "C3": {"Vzz_1e21_V_per_m2": 3.12, "asymmetry": 0.03}, "C4": {"Vzz_1e21_V_per_m2": 2.9, "asymmetry": 0.76}, "C5": {"Vzz_1e21_V_per_m2": -2.99, "asymmetry": 0.05}, "C6": {"Vzz_1e21_V_per_m2": 3.96, "asymmetry": 0.0}, "N1": {"Vzz_1e21_V_per_m2": -3.71, "asymmetry": 0.1, "Vzz_axis": "along b (towards a neighbouring C)", "isotope": "14N", "quadrupole_coupling_size_MHz": 1.83, "highest_NQR_line_MHz": 1.42}, "N2": {"Vzz_1e21_V_per_m2": -7.6, "asymmetry": 0.28, "Vzz_axis": "at 59° to its shortest bond (to C)", "isotope": "14N", "quadrupole_coupling_size_MHz": 3.76, "highest_NQR_line_MHz": 3.08}, "H1": {"Vzz_1e21_V_per_m2": 2.88, "asymmetry": 0.06, "isotope": "2H", "quadrupole_coupling_size_MHz": 0.199, "highest_NQR_line_MHz": 0.152}, "H2": {"Vzz_1e21_V_per_m2": 2.75, "asymmetry": 0.08, "isotope": "2H", "quadrupole_coupling_size_MHz": 0.19, "highest_NQR_line_MHz": 0.146}, "H3": {"Vzz_1e21_V_per_m2": 2.82, "asymmetry": 0.05, "isotope": "2H", "quadrupole_coupling_size_MHz": 0.195, "highest_NQR_line_MHz": 0.149}, "H4": {"Vzz_1e21_V_per_m2": 2.78, "asymmetry": 0.07, "isotope": "2H", "quadrupole_coupling_size_MHz": 0.192, "highest_NQR_line_MHz": 0.147}, "H5": {"Vzz_1e21_V_per_m2": 2.8, "asymmetry": 0.05, "isotope": "2H", "quadrupole_coupling_size_MHz": 0.193, "highest_NQR_line_MHz": 0.147}, "S": {"Vzz_1e21_V_per_m2": 20.8, "asymmetry": 0.1, "isotope": "33S", "quadrupole_coupling_size_MHz": 35.0, "highest_NQR_line_MHz": 17.5}}}, "structure": {"cell": {"a": 3.853, "b": 10.868, "c": 17.495}, "sites": [["Ag", "4a", 0.1868, 0.22, 0.2719], ["C", "4a", 0.1061, 0.9101, 0.4469], ["C", "4a", 0.1018, 0.9796, 0.3803], ["C", "4a", 0.1126, 0.9215, 0.0091], ["C", "4a", 0.1274, 0.8584, 0.9403], ["C", "4a", 0.212, 0.4825, 0.8127], ["C", "4a", 0.2511, 0.9603, 0.5124], ["N", "4a", 0.2148, 0.5901, 0.8094], ["N", "4a", 0.2315, 0.0939, 0.3769], ["H", "4a", -0.0041, 0.8183, 0.4467], ["H", "4a", -0.0106, 0.9438, 0.3279], ["H", "4a", -0.0038, 0.8796, 0.0591], ["H", "4a", 0.0231, 0.766, 0.9349], ["H", "4a", 0.2575, 0.9087, 0.5654], ["S", "4a", 0.2066, 0.3316, 0.8208]], "relaxed_in": "r²SCAN+rVV10", "starting_structure": "a measured one from the Crystallography Open Database"}, "ground_state": {"method": "r²SCAN+rVV10", "program": "dft", "energy_above_hull_meV_per_atom": 253, "magnetic_order": "none"}, "notes_on_the_results": {"notes": ["By Löwdin's projections, N1's p orbital along the axis of Vzz holds 1.46 electrons, and the two across it 1.23 each on average; N2's p orbital along the axis of Vzz holds 1.59 electrons, and the two across it 1.18 each on average. These counts move charge from anions to cations, so they compare only between sites with like neighbours, and to about 0.03 electron. In our tests such counts followed large changes of a gradient, but not always those of about 10%.", "The remaining notes are on the crystal's structure and ground state.", "Its volume ends 7% smaller than in the measured structure from which it began. The calculation leaves out thermal and zero-point expansion."]}, "run_times": {"this_property": ["r²SCAN+rVV10 single point with electric field gradients (60 atoms, 60 k-points): 29 s on 16 vCPUs (AMD EPYC).", "r²SCAN+rVV10 single point (60 atoms, 60 k-points): 45 s on 16 vCPUs (AMD EPYC).", "Together these used 20 vCPU-minutes."]}}